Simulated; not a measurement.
{"formula": "NiAu5In4", "space_group": "C2/m", "property": "plasma frequency and Fermi velocity", "method": {"name": "r²SCAN", "program": "The DFT code and BoltzTraP2 26.3.1", "known_error": "In our tests on 28 metals, its plasma frequencies missed the measured ones by 13% in the median and were mostly too high, most of all in the magnets Fe and FeSn, at 1.7 and 2.6 times the measured."}, "notes": ["BoltzTraP2 interpolated the bands from 6402 irreducible k-points. The sums over the Fermi surface are at 300 K, without spin–orbit coupling. The plasma frequency is Drude's, unscreened. All electrons are taken to have one mean free path λ, which isn't calculated. Correlations that make electrons heavier are left out."], "structure": {"cell": {"a": 18.812, "b": 4.049, "c": 5.429, "beta": 99.03}, "sites": [["Ni", "2a", 0, 0, 0], ["Au", "2c", 0, 0, 0.5], ["Au", "4i", 0.2887, 0, 0.8843], ["Au", "4i", 0.3048, 0, 0.3913], ["In", "4i", 0.1267, 0, 0.2926], ["In", "4i", 0.4319, 0, 0.1742]], "relaxed_in": "r²SCAN", "starting_structure": "a calculated one from the Alexandria database"}, "values": {"plasma_frequency_eV": 5.5, "rms_fermi_velocity_1e5_m_per_s": 7.84, "resistivity_times_mean_free_path_1e-16_ohm_m2": 14.2, "lowest_plasma_frequency_eV": 4.8, "highest_plasma_frequency_eV": 6.38, "resistivity_times_mean_free_path_along_best_axis_1e-16_ohm_m2": 11.2, "resistivity_times_mean_free_path_along_worst_axis_1e-16_ohm_m2": 17.0}, "ground_state": {"method": "r²SCAN", "program": "dft", "energy_above_hull_meV_per_atom": 24, "magnetic_order": "none"}, "notes_on_the_results": {"notes": ["The plasma frequency is 6.38 eV along b, 5.21 at 16° from the normal to the bc plane and 4.80 at 16° from c, with a root mean square of 5.50. On their own k-mesh, these sums have 0.39 states per eV and atom at the Fermi level.", "The resistivity times λ is 11.2 × 10⁻¹⁶ Ω m² along b, 15.8 at 35° from the normal to the ab plane and 17.0 at 20° from [10−1], with a harmonic mean of 14.2."]}, "run_times": {"this_property": ["r²SCAN single point with band energies, 15 runs (10 atoms, 225 k-points): from 13 s (bands at 112 k-points) to 48 s (bands at 1,107 k-points) on 16 vCPUs (AMD EPYC), summing to 8.6 min.", "BoltzTraP2, band interpolation and Boltzmann transport, 4 runs (10 atoms, 6 bands): from 7 s (112 irreducible k-points) to 43 s (2,214 irreducible k-points) on 4 vCPUs (AMD EPYC), summing to 77 s.", "BoltzTraP2, band interpolation and Boltzmann transport (10 atoms, 6 bands, 6,402 irreducible k-points): 1.7 min on 32 vCPUs (Intel Xeon).", "Together these used 3.3 vCPU-hours."]}}